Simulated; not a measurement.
{"property": "migration barrier of a dopant or an impurity", "host": "LiTaO3", "host_structure": "rhombohedral", "guest": "In", "defect": "interstitial In", "charge": 3, "unpaired_electrons": 0, "choice_of_charge": "A rough first look in r²SCAN tried the charges +3 and +1. This one was taken as the lowest of those over part of the gap. It needn't be the stable one at a given Fermi level.", "definition": "The highest point of the lowest path that was found on which the guest can travel without end in at least one direction, counted from the defect's lowest form (a form is a relaxed local minimum), at a fixed charge and spin. As for diffusion in equilibrium, the path needn't pass through that form, though a guest that starts there has to get out of it first. The guest may take a host atom's site while that atom stays beside it (within 3.3 Å for the lowest form, unless the path has a lower one, and about 4.7 Å on the way, or 0.3 Å more in the larger cell). It leaves out the energy to form the defect, and any trapping at others.", "method": "Plane-wave PAW DFT in our DFT code, on the host's r²SCAN lattice, with the supercell fixed and all atoms free. Forms were relaxed from many starts and joined by climbing-image elastic bands, in r²SCAN at 420 eV, in 80 sites with one mean-value k-point. The search then went on from its low forms and hops in 250 sites with the Γ point. In all it took 211 relaxations and 176 bands in r²SCAN. r²SCAN's barrier is from single points on the deciding structures, at 520 eV with one mean-value k-point. HSE06's adds to each of those the change from r²SCAN to HSE06 in the 80-site cell, where both relaxed the forms and the bands. HSE06 had no search of its own. The barrier has no spin polarisation. Single points at 420 eV, with the searches' k-points, then tested the lowest form and the highest saddle against r²SCAN's triplet and, if that lay under 2.5 eV above, against a start with opposite spins. Warnings about magnetism can come from those. A charged cell has a uniform background, and no correction, which would nearly cancel in a barrier. There is no zero-point, thermal, spin–orbit or added dispersion term.", "known_errors": "Against measured barriers of interstitials, r²SCAN missed 13 in covalent semiconductors, mostly silicon, by 0.11 eV on average (at worst 0.75 too low); 5 of H, Li and He in TiO₂, SnO₂ and In₂O₃ by 0.42 eV on average (at worst 1.15 too low); and 10 loosely measured ones, most in nitrides, by 0.43 eV on average (at worst 1.15 too low). HSE06 did about as well. None was of a halogen or in HfO₂, ZrO₂ or Al₂O₃, and a measured barrier can include trapping or be along a harder direction. The search can miss a lower form or path. A second one, with other random starts and twice the effort, moved 3 of 97 barriers by over 0.1 eV. VASP, on the same structures, came within 0.02 eV of 18 r²SCAN barriers of closed-shell defects in hosts with a gap, on average, and 0.11 at worst.", "migration_barrier_eV": {"r2SCAN": 3.65, "HSE06": 3.65}, "r2SCAN_barrier_is_for_travel": "within the (0 0 1) plane", "directions": {"about": "These are r²SCAN's as relaxed, and those by extent count from form A. Directions and planes are in the conventional cell, and stand for their equivalents, which together may span more dimensions than one path does. All but the lowest had a lighter search, and so are upper bounds.", "r2SCAN_barriers_by_extent_of_travel_eV": {"within the (0 0 1) plane": 3.65, "in all three dimensions": 4.21}, "if_it_never_rests_on_a_host_site": {"r2SCAN_barrier_eV": 2.87, "from_a_form_whose_r2SCAN_energy_is_eV": 1.76, "which_is": "In between the sites. Nearest to the guest are 6 O at 2.10 to 2.15 Å and 1 Li at 2.28 Å."}}, "path": {"about": "Structures and energies here are r²SCAN's as relaxed, before the final single points, and energies count from form A. A letter stands for all of a form's copies by symmetry, and a hop may be taken either way. Up to five of the lowest forms are listed, with those on the path. Other atoms than those named may lie well off their sites.", "forms": {"A": {"r2SCAN_energy_eV": 0.0, "is": "In on a site of Li, with a displaced Li atom 3.1 Å from it. Nearest to the guest are 6 O at 2.07 to 2.30 Å."}, "B": {"r2SCAN_energy_eV": 0.44, "is": "In between the sites, with a displaced Li atom 3.4 Å from it. Nearest to the guest are 3 O at 2.04 to 2.05 Å and 3 O at 2.38 to 2.42 Å."}, "C": {"r2SCAN_energy_eV": 1.37, "is": "In on a site of Ta, with a displaced Li atom 3.1 Å from it, and a host atom on another element's site. Nearest to the guest are 6 O at 2.03 to 2.32 Å."}, "D": {"r2SCAN_energy_eV": 1.45, "is": "In on a site of Li, with a displaced Li atom 3.1 Å from it. Nearest to the guest are 6 O at 2.06 to 2.28 Å."}, "E": {"r2SCAN_energy_eV": 1.55, "is": "In 0.3 Å from a site of Ta, with a displaced Li atom 3.0 Å from it, and a host atom on another element's site. Nearest to the guest are 6 O at 2.05 to 2.24 Å."}, "F": {"r2SCAN_energy_eV": 1.58, "is": "In 0.3 Å from a site of Li, with a displaced Li atom 2.2 Å from it. Nearest to the guest are 6 O at 2.12 Å and 1 Li at 2.24 Å."}, "G": {"r2SCAN_energy_eV": 1.76, "is": "In between the sites. Nearest to the guest are 6 O at 2.10 to 2.15 Å and 1 Li at 2.28 Å."}}, "hops": [{"hop": 1, "between": ["A", "B"], "largest_moves": "In by 0.9 Å", "r2SCAN_energies_along_it_eV": [0.0, 0.11, 0.35, 0.45, 0.44]}, {"hop": 2, "between": ["G", "B"], "largest_moves": "Li by 3.0 Å and In by 0.6 Å", "r2SCAN_energies_along_it_eV": [1.76, 1.85, 1.71, 1.37, 0.95, 0.62, 0.44]}, {"hop": 3, "between": ["G", "F"], "largest_moves": "In by 3.0 Å and Li by 1.8 Å", "r2SCAN_energies_along_it_eV": [1.76, 1.82, 1.93, 2.5, 3.24, 3.65, 3.24, 2.65, 1.99, 1.62, 1.58], "is_the_highest": true}], "a_sequence_of_hops_that_repeats": [1, 2, 3, 3, 2, 1], "at_the_highest_saddle": "Nearest to the guest are 2 O at 1.95 Å and 2 O at 2.17 to 2.21 Å."}, "r2SCAN_as_relaxed_by_sites_in_the_supercell_eV": {"80": 3.7, "250": 3.65, "80, for the larger cell's form and saddle": 3.73}, "structures": {"about": "The cells are the host's r²SCAN ones. The atoms are those within 4.5 Å of the guest, in Å from it, as r²SCAN relaxed them. The saddle needn't lie beside the lowest form.", "space_group": "R3c (161)", "conventional_cell_ang": [[5.137, 0.0, 0.0], [-2.568, 4.449, 0.0], [0.0, 0.0, 13.802]], "supercell_ang": [[0.0, 0.0, -13.802], [0.0, 14.829, 4.601], [12.842, 7.414, -4.601]], "lowest_form": ["In 0.00 0.00 0.00", "O 1.04 -1.68 0.63", "O -1.99 0.02 0.59", "O 0.95 1.74 0.62", "O 1.53 -0.17 -1.65", "O -0.94 -1.23 -1.66", "O -0.69 1.45 -1.65", "Li -2.60 1.52 -0.76", "Ta 0.00 0.01 -3.13", "Ta -2.68 -1.53 -0.77", "Ta 2.67 -1.54 -0.78", "Ta 0.01 3.10 -0.76", "O -1.62 -2.71 0.56", "O -1.59 2.75 0.56", "O 3.20 -0.02 0.56", "O -0.64 -1.49 2.84", "O 1.64 0.22 2.85", "O -0.98 1.35 2.89", "Ta -0.04 -3.05 1.59", "Ta 2.68 1.50 1.59", "Ta -2.62 1.59 1.77", "Li 2.55 -1.49 2.23", "Li -2.58 -1.46 2.23", "Li 0.06 2.98 2.24", "Li -0.01 -2.96 -2.36", "Li 2.57 1.49 -2.36", "Ta 0.03 -0.01 3.86", "O -3.51 -0.07 -1.72", "O 1.93 -3.00 -1.73", "O 1.64 3.18 -1.73", "Li -2.59 1.48 -2.83", "O 1.00 1.34 -4.00", "O 0.64 -1.51 -4.02", "O -1.64 0.22 -4.05", "O -4.14 -1.62 0.57", "O 3.50 -2.75 0.57", "O 0.64 4.41 0.59"], "highest_saddle": ["In 0.00 0.00 0.00", "O -0.77 1.03 -1.46", "O 0.74 -0.94 1.54", "O -0.28 -1.87 -1.06", "O 0.30 1.89 1.11", "O 2.15 -0.82 -0.99", "O -2.13 0.90 1.12", "Li -1.45 -0.87 2.04", "Li 1.44 0.92 -2.08", "Ta 1.45 -2.43 -0.08", "Ta -1.43 2.50 -0.13", "Ta 1.45 0.83 2.44", "Ta -1.35 -0.74 -2.58", "O -2.83 -0.88 -1.19", "O 2.93 0.97 1.26", "O 2.18 2.45 -1.09", "O -2.26 -2.38 1.22", "O 0.34 -0.51 -3.45", "O -0.28 0.59 3.53", "O 0.36 -3.56 1.14", "O -0.31 3.67 -1.07", "Li -1.26 2.24 2.94", "Li 1.29 -2.17 3.02", "Li 1.30 3.68 0.54", "Li 3.84 -0.69 0.57", "O 2.92 -2.40 1.18", "O -3.02 2.49 -1.09", "O 0.69 2.22 -3.44", "O -0.69 -2.21 3.47", "O -2.30 0.59 -3.51", "Li -1.24 -3.69 -1.74", "O 2.24 -0.50 3.62", "Li -3.87 0.77 -1.78", "O -1.96 3.71 1.24", "Ta -3.80 -2.17 -0.17", "Ta -3.82 0.78 2.13", "O 2.03 -3.80 -1.15", "O 2.82 0.59 -3.40", "Ta 3.84 2.26 -0.15", "O -2.82 -0.50 3.42"]}, "warnings_in_any_run_including_those_set_aside": {"cutoff_below_recommended": "The cutoff of 420 eV is below the recommended 500 eV.", "changed_orbitals": "An atom's p, d or f electrons moved to other orbitals or atoms between two SCF runs.", "barrier_in_doubt": "The path is highest at an end point, so it has no barrier, to the accuracy of force_tolerance.", "neb_end_point": "The last end point is at least 0.884 eV higher than another geometry on the same side of the energy maximum, so the barrier from this end point is underestimated.", "neb_electronic_states": "The barrier may be based on energies from two different electronic states.", "lost_moment": "An atom or the cell lost its initial magnetic moment."}, "run_times": ["a first look at one charge, with several r²SCAN relaxations side by side, in our DFT code (81 atoms): 128 s on 16 vCPUs (AMD EPYC).", "a stretch of the search, which is many r²SCAN relaxations and elastic bands, in our DFT code, 3 runs (81 to 251 atoms): 4,930 to 6,336 s each on 16 vCPUs (AMD EPYC).", "r²SCAN single point, in our DFT code, 2 runs (81 atoms): 18 to 19 s each on 16 vCPUs (AMD EPYC).", "r²SCAN single point, at the higher cutoff and on the finer mesh, in our DFT code, 2 runs (251 atoms): 53 to 54 s each on 16 vCPUs (AMD EPYC).", "relaxations in r²SCAN and then in HSE06, in our DFT code (81 atoms): 66 s on 16 vCPUs (AMD EPYC).", "elastic bands in r²SCAN and then in HSE06, with their ends' relaxations, in our DFT code (81 atoms): 354 s on 16 vCPUs (AMD EPYC).", "HSE06 single point, in our DFT code (81 atoms): 41 s on 16 vCPUs (AMD EPYC).", "r²SCAN single points that test a closed shell against spin-polarised states, in our DFT code, 3 runs (81 to 251 atoms): 38 to 156 s each on 16 vCPUs (AMD EPYC)."]}